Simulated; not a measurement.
{"formula": "ErPdBi", "space_group": "F-43m", "property": "the elastic constants, and the bulk, shear and Young's moduli", "method": {"name": "small strains, starting from the crystal as relaxed in SCAN", "program": "VASP 6.6.1", "run_in": "SCAN", "as_run": ["VASP strained the relaxed crystal, in SCAN."], "in_general": "The cell is strained slightly along each independent direction, its atoms are relaxed, and the elastic constants are read from the stresses, in the ground state's own method and magnetic order. The moduli are Hill's means for a dense polycrystal at 0 K. They say how a perfect crystal gives at first, and nothing of when it yields or breaks. Our DFT code, VASP or ABINIT gives the forces and stresses, and our own scripts fit the constants to them. Outside our DFT code they also relax the atoms, and they correct VASP's stress for its cutoff.", "caveats": ["Our PAW files hold the 4f electrons of Er in the core, as those of a trivalent ion, so its 4f moments and levels are left out unless a method treats that shell by name."]}, "notes": ["VASP strained the relaxed crystal, in SCAN."], "structure": {"cell": {"a": 6.588}, "sites": [["Er", "4a", 0, 0, 0], ["Pd", "4c", 0.25, 0.25, 0.25], ["Bi", "4b", 0.5, 0.5, 0.5]], "relaxed_in": "SCAN", "starting_structure": "a calculated one from the Materials Project"}, "values": {"bulk_modulus_in_GPa": 96, "shear_modulus_in_GPa": 48, "Young's_modulus_in_GPa": 123}, "notes_on_the_results": {"notes": ["Elastic constants in GPa (atoms relaxed under strains of about 2%): C₁₁ = 156, C₁₂ = 65.8, C₄₄ = 49.8.", "A polycrystal, by Hill's mean: bulk modulus 95.9 GPa, shear modulus 47.9 GPa, Young's modulus 123 GPa, Poisson's ratio 0.29."]}, "run_times": {"this_calculation": ["The learned potential PET-OMat, finite-difference Hessian to precondition DFT's relaxation, 2 runs (3 atoms): 7 s each on 4 vCPUs (Intel Xeon).", "VASP, SCAN relaxation in a fixed cell for the elastic constants, 2 runs (3 atoms, 16×16×16 k-mesh): 6.8 min (2 steps) and 11 min (3 steps) on 16 vCPUs (AMD EPYC).", "Together these used 4.7 vCPU-hours."]}}